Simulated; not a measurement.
{"material": "amorphous SiO₂/largely crystalline HfO₂ with an oxide layer of 75% La and 25% Ac", "family": "dipole layers between amorphous silica and largely crystalline hafnia", "design": {"dopant": "Ac", "codopant": "La", "share": 75}, "added_cations_1e14_per_cm2": {"Ac": 1.81, "La": 5.44}, "method": "Learned potentials made this structure. NEP89 quenched the two films, and PET-MAD relaxed them, and then, with every mass set to 25 u, melted the middle of the stack at 5000 K, held it at 3200 K for 4.5 ps, cooled it to 1400 K in 9 ps and then to 100 K, and relaxed it. r²SCAN at 500 eV (PAW, Γ point, dipole correction) then relaxed it for up to 12 steps, towards 0.12 eV/Å. Atoms tagged 0 stayed where the potentials put them, and those tagged 2 moved as one body. The undoped stacks' and crystalline oxides' values were calculated beforehand in the DFT code, with the same PAW files. A threshold shift is the vacuum step of a blank, which is the same stack with a layer of HfO₂, less this stack's.", "check_against_measurements": "This method missed its check: for six elements, differences between mean shifts were 0.32 V off, where 0.25 was allowed and predicting no change gives 0.44. That supports a large change's direction, and not its size. The other quantities are unchecked. No measured shift was compared for Ac.", "limits": "There is no silicon channel, gate metal or fixed charge, and the layer was put at the interface by hand. The potentials have no explicit long-range electrostatics. PET-MAD's energies favour large dipoles more than r²SCAN's do, so it probably exaggerates differences between layers. The slab's free faces can set its gap. The melt's height is fixed by an assumed volume for each oxide, which the added thickness mostly repeats.", "note": "This is one small glass. Its step scatters from glass to glass by 0.6 to 1.2 V, depending on the layer, so only the mean of many is a prediction. A state's shares are as the DFT code divides it among the atoms, and another division would give other shares.", "zero_of_the_shifts": "The blank only adds HfO₂ to HfO₂, which should shift nothing, yet its vacuum step lies 0.26 ± 0.05 V from that of the stack with no layer, for an unknown cause. So the zero of these shifts is unsure by about that much, and those from the blank were mostly more negative than the measured ones.", "threshold_shift_of_all_cells_V": {"mean": -0.598, "standard_error": 0.068, "cells": 128, "mean_from_the_stack_with_no_layer": -0.333}, "r2SCAN": {"vacuum_step_hafnia_less_silica_eV": -1.902, "slab_gap_eV": 3.804, "highest_filled_state_shares": {"O": 0.93, "Si": 0.04, "Hf": 0.0, "La": 0.03, "Ac": 0.0}, "lowest_empty_state_shares": {"O": 0.39, "Si": 0.0, "Hf": 0.6, "La": 0.0, "Ac": 0.0}, "threshold_shift_V": 0.936, "largest_force_left_eV_per_angstrom": 0.11, "dopants": {"Ac": {"effective_coordination_number": 6.21, "oxygen_bond_angstrom": 2.558, "share_of_its_oxygens_on_Si": 0.29, "share_of_its_oxygens_on_Hf": 0.71}, "La": {"effective_coordination_number": 5.47, "oxygen_bond_angstrom": 2.431, "share_of_its_oxygens_on_Si": 0.54, "share_of_its_oxygens_on_Hf": 0.46}}, "Si_O_Si_bridges": 42, "oxygens_on_one_Si": 12, "O_O_bonds": 0}, "HSE06_on_that_structure": {"vacuum_step_hafnia_less_silica_eV": -2.092, "slab_gap_eV": 4.797}, "structure_from_the_learned_potentials": {"cell_angstrom": [10.5, 10.5, 30.0], "elements": "O Si Si Si O O O Si O O O O O O O Si O O Si Si O O Si O O Si O O Si O Si O Si O Si O O O Si O O O O O Si Si O O O Si O O O O Si O O Si O O O O O Si O Si O Si Si Si O O O O Hf O O O Hf Hf O Hf O Hf Hf O O Hf O O O O Hf O O O O Hf Hf O O O Hf O O Hf O O O O Hf O Hf Hf O O Hf Hf Hf O O O O O O O O O Hf O O Hf Hf Hf Hf O O O O Hf O O O O La Ac La La O La Ac O O O O O O O O La La O O O", "tags": "00010101100101010011101101110001011110000001000010010101011110101100010112121211111222221212111212222222112122211212121121221211112122121122211111111111111111111111", "positions_angstrom": [[7.743, 0.365, 5.764], [9.655, 6.299, 8.382], [7.18, 1.645, 6.639], [8.375, 7.048, 11.313], [1.966, 5.513, 5.966], [2.999, 3.863, 10.03], [10.245, 7.582, 7.597], [2.273, 9.56, 10.571], [1.872, 0.684, 11.061], [6.762, 8.245, 5.569], [7.498, 1.3, 8.217], [4.32, 5.227, 12.006], [8.402, 5.485, 7.732], [8.786, 8.582, 11.568], [0.429, 5.288, 8.304], [6.313, 3.136, 12.296], [3.124, 0.401, 6.99], [3.268, 7.054, 7.728], [1.618, 7.898, 14.77], [3.588, 3.812, 11.553], [6.729, 6.906, 11.434], [9.973, 4.476, 6.012], [5.645, 5.71, 11.123], [3.87, 6.161, 16.746], [5.882, 6.712, 7.557], [10.252, 5.944, 13.388], [7.054, 1.704, 12.205], [6.962, 10.064, 10.324], [1.796, 0.036, 7.86], [5.55, 1.588, 6.439], [4.544, 6.226, 8.315], [0.911, 8.862, 11.197], [3.195, 3.532, 8.406], [9.101, 6.586, 9.921], [0.673, 3.554, 12.091], [10.034, 10.342, 13.088], [0.46, 5.131, 12.167], [1.057, 1.199, 8.754], [6.973, 10.341, 8.766], [4.412, 6.795, 5.43], [4.245, 4.676, 7.932], [9.366, 8.758, 5.578], [4.045, 2.17, 8.515], [6.778, 3.717, 13.749], [7.913, 9.271, 6.158], [8.308, 4.665, 6.335], [7.144, 5.593, 5.531], [2.264, 9.379, 8.906], [4.72, 2.701, 11.967], [2.872, 6.86, 6.15], [5.365, 10.351, 8.408], [4.861, 6.332, 9.864], [7.734, 9.245, 7.807], [3.648, 9.287, 11.289], [6.051, 6.814, 5.945], [0.352, 2.882, 10.645], [7.751, 3.126, 6.309], [10.01, 9.62, 11.642], [6.748, 5.809, 19.037], [3.11, 7.284, 14.526], [8.801, 6.288, 12.706], [1.903, 3.441, 7.394], [1.628, 9.518, 14.725], [0.908, 4.65, 6.872], [2.291, 3.37, 12.449], [4.313, 7.256, 15.626], [0.64, 10.018, 6.889], [0.274, 8.526, 6.398], [4.538, 0.976, 7.557], [0.568, 1.336, 10.248], [1.712, 7.989, 5.76], [9.82, 0.361, 10.565], [1.007, 7.61, 16.243], [2.243, 5.773, 22.749], [10.079, 2.491, 20.348], [10.216, 2.278, 22.542], [6.365, 7.618, 20.926], [2.244, 9.274, 22.752], [4.892, 2.482, 20.411], [5.277, 5.758, 20.46], [5.833, 0.564, 20.685], [0.072, 5.69, 20.272], [9.085, 4.318, 19.948], [3.71, 9.272, 24.149], [6.374, 0.53, 23.047], [7.489, 2.281, 22.75], [4.962, 5.779, 22.565], [6.374, 7.528, 23.048], [0.608, 2.184, 18.663], [5.005, 0.526, 24.522], [8.012, 10.485, 16.973], [7.82, 4.03, 24.566], [10.064, 9.071, 20.434], [4.122, 4.362, 19.655], [0.929, 3.946, 20.954], [7.487, 9.279, 22.752], [8.284, 9.648, 19.679], [3.71, 2.272, 24.149], [8.966, 2.278, 24.13], [10.259, 7.528, 24.497], [7.818, 0.531, 24.565], [10.215, 5.777, 22.542], [3.709, 5.773, 24.147], [4.961, 9.278, 22.566], [0.97, 7.529, 20.887], [1.92, 0.61, 19.101], [2.562, 7.522, 24.566], [9.211, 7.239, 19.822], [2.562, 4.023, 24.565], [5.005, 7.524, 24.522], [1.13, 0.523, 23.03], [8.805, 4.046, 17.098], [6.524, 9.232, 16.077], [1.13, 4.023, 23.027], [3.093, 9.695, 19.917], [2.561, 0.522, 24.57], [7.55, 3.887, 18.603], [8.966, 5.777, 24.13], [3.76, 0.399, 16.026], [3.414, 1.885, 19.243], [10.26, 4.024, 24.498], [6.29, 4.29, 16.879], [10.257, 0.528, 24.498], [5.005, 4.026, 24.524], [8.38, 1.948, 19.321], [4.962, 2.28, 22.566], [5.559, 0.525, 16.848], [5.956, 9.162, 18.706], [4.865, 9.116, 20.445], [4.038, 7.253, 20.002], [2.244, 2.272, 22.752], [7.476, 7.736, 18.981], [1.129, 7.524, 23.028], [8.966, 9.277, 24.13], [7.016, 0.555, 18.645], [7.489, 5.778, 22.75], [7.029, 9.932, 14.323], [6.278, 3.954, 20.969], [7.82, 7.527, 24.564], [6.374, 4.028, 23.048], [10.215, 9.278, 22.542], [10.406, 1.421, 15.58], [0.581, 0.557, 20.815], [0.513, 9.378, 18.752], [10.346, 9.82, 16.524], [2.337, 7.553, 18.33], [8.483, 1.402, 14.073], [4.208, 3.806, 17.338], [7.736, 7.791, 16.988], [5.65, 10.136, 12.155], [0.494, 3.559, 16.551], [10.442, 2.68, 13.205], [6.011, 2.444, 18.712], [1.031, 5.558, 18.577], [3.995, 0.368, 14.082], [2.953, 2.296, 15.983], [4.373, 8.778, 16.301], [5.84, 7.192, 15.084], [6.538, 4.332, 11.141], [1.754, 1.006, 13.612], [7.497, 5.371, 15.317], [9.95, 5.133, 14.743], [2.191, 10.433, 17.249], [0.607, 7.287, 13.651]]}, "structure_after_r2SCAN": {"cell_angstrom": [10.5, 10.5, 30.0], "elements": "O Si Si Si O O O Si O O O O O O O Si O O Si Si O O Si O O Si O O Si O Si O Si O Si O O O Si O O O O O Si Si O O O Si O O O O Si O O Si O O O O O Si O Si O Si Si Si O O O O Hf O O O Hf Hf O Hf O Hf Hf O O Hf O O O O Hf O O O O Hf Hf O O O Hf O O Hf O O O O Hf O Hf Hf O O Hf Hf Hf O O O O O O O O O Hf O O Hf Hf Hf Hf O O O O Hf O O O O La Ac La La O La Ac O O O O O O O O La La O O O", "tags": "00010101100101010011101101110001011110000001000010010101011110101100010112121211111222221212111212222222112122211212121121221211112122121122211111111111111111111111", "positions_angstrom": [[7.743, 0.365, 5.764], [9.655, 6.299, 8.382], [7.18, 1.645, 6.639], [8.406, 7.027, 11.307], [1.966, 5.513, 5.966], [3.009, 3.855, 10.028], [10.245, 7.582, 7.597], [2.291, 9.489, 10.558], [1.903, 0.612, 11.044], [6.762, 8.245, 5.569], [7.498, 1.3, 8.217], [4.392, 5.173, 11.992], [8.402, 5.485, 7.732], [8.8, 8.556, 11.583], [0.429, 5.288, 8.304], [6.393, 3.054, 12.211], [3.124, 0.401, 6.99], [3.268, 7.054, 7.728], [1.92, 7.764, 14.469], [3.654, 3.773, 11.523], [6.773, 6.848, 11.435], [9.973, 4.476, 6.012], [5.703, 5.649, 11.092], [4.122, 5.882, 16.357], [5.882, 6.712, 7.557], [10.392, 5.935, 13.262], [7.146, 1.628, 12.172], [7.032, 10.01, 10.293], [1.796, 0.036, 7.86], [5.55, 1.588, 6.439], [4.544, 6.226, 8.315], [0.915, 8.785, 11.122], [3.195, 3.532, 8.406], [9.122, 6.58, 9.914], [0.745, 3.506, 12.087], [10.152, 10.25, 13.083], [0.535, 5.081, 12.042], [1.057, 1.199, 8.754], [6.973, 10.341, 8.766], [4.412, 6.795, 5.43], [4.245, 4.676, 7.932], [9.366, 8.758, 5.578], [4.045, 2.17, 8.515], [6.84, 3.662, 13.651], [7.913, 9.271, 6.158], [8.308, 4.665, 6.335], [7.144, 5.593, 5.531], [2.264, 9.379, 8.906], [4.789, 2.652, 11.888], [2.872, 6.86, 6.15], [5.365, 10.351, 8.408], [4.901, 6.304, 9.859], [7.734, 9.245, 7.807], [3.661, 9.174, 11.255], [6.051, 6.814, 5.945], [0.389, 2.812, 10.672], [7.751, 3.126, 6.309], [10.055, 9.56, 11.624], [7.149, 5.501, 18.788], [3.382, 7.11, 14.146], [8.895, 6.257, 12.675], [1.903, 3.441, 7.394], [1.969, 9.377, 14.468], [0.908, 4.65, 6.872], [2.37, 3.331, 12.445], [4.555, 7.013, 15.28], [0.64, 10.018, 6.889], [0.274, 8.526, 6.398], [4.538, 0.976, 7.557], [0.593, 1.276, 10.256], [1.712, 7.989, 5.76], [9.841, 0.316, 10.576], [1.369, 7.431, 15.953], [2.615, 5.44, 22.45], [10.416, 2.176, 20.048], [10.588, 1.945, 22.243], [6.743, 7.304, 20.642], [2.616, 8.941, 22.452], [5.251, 2.162, 20.122], [5.655, 5.446, 20.169], [6.208, 0.232, 20.406], [0.446, 5.359, 19.954], [9.469, 4.0, 19.578], [4.082, 8.94, 23.85], [6.746, 0.197, 22.748], [7.861, 1.948, 22.451], [5.333, 5.446, 22.266], [6.746, 7.195, 22.748], [0.944, 1.877, 18.397], [5.376, 0.194, 24.223], [8.308, 10.195, 16.677], [8.192, 3.697, 24.267], [10.412, 8.735, 20.146], [4.489, 4.043, 19.41], [1.283, 3.625, 20.667], [7.858, 8.946, 22.453], [8.634, 9.314, 19.393], [4.081, 1.939, 23.85], [9.338, 1.945, 23.831], [10.631, 7.195, 24.198], [8.19, 0.198, 24.266], [10.587, 5.444, 22.243], [4.08, 5.44, 23.848], [5.333, 8.945, 22.267], [1.336, 7.199, 20.586], [2.253, 0.322, 18.84], [2.933, 7.189, 24.266], [9.584, 6.912, 19.512], [2.934, 3.69, 24.266], [5.377, 7.191, 24.223], [1.502, 0.19, 22.731], [9.01, 3.558, 16.734], [6.774, 8.929, 15.85], [1.502, 3.69, 22.728], [3.469, 9.404, 19.635], [2.933, 0.19, 24.271], [7.852, 3.546, 18.314], [9.338, 5.444, 23.83], [4.053, 0.134, 15.798], [3.742, 1.59, 19.008], [10.632, 3.692, 24.199], [6.534, 4.075, 16.72], [10.629, 0.195, 24.198], [5.377, 3.694, 24.224], [8.707, 1.618, 19.067], [5.334, 1.947, 22.267], [5.846, 0.235, 16.62], [6.308, 8.835, 18.395], [5.229, 8.798, 20.145], [4.431, 6.94, 19.69], [2.616, 1.939, 22.452], [7.844, 7.417, 18.697], [1.501, 7.191, 22.728], [9.337, 8.944, 23.831], [7.356, 0.24, 18.378], [7.86, 5.445, 22.451], [7.187, 9.734, 14.14], [6.657, 3.625, 20.677], [8.192, 7.194, 24.265], [6.746, 3.696, 22.749], [10.587, 8.945, 22.243], [10.732, 1.183, 15.409], [0.945, 0.231, 20.551], [0.839, 9.096, 18.484], [10.643, 9.583, 16.26], [2.69, 7.335, 18.028], [8.594, 1.269, 14.046], [4.458, 3.544, 17.085], [8.038, 7.465, 16.698], [5.72, 9.969, 12.105], [0.772, 3.434, 16.301], [10.531, 2.69, 13.257], [6.336, 2.105, 18.427], [1.386, 5.234, 18.253], [4.242, 0.255, 13.867], [3.2, 2.026, 15.782], [4.609, 8.502, 16.033], [6.091, 6.998, 14.767], [6.598, 4.27, 11.058], [1.919, 0.971, 13.571], [7.731, 5.225, 15.151], [10.162, 5.165, 14.647], [2.518, 10.119, 17.016], [0.796, 7.256, 13.411]]}, "run_times": ["melt and quench of 2 cells with the learned potential PET-MAD, 64 runs (164 atoms): 1,995 to 6,386 s each on 4 vCPUs (AMD EPYC, Intel Xeon).", "r²SCAN relaxation, 128 runs (164 atoms): 280 to 3,078 s each on 16 vCPUs (AMD EPYC, Intel Xeon).", "HSE06 single point, 4 runs (164 atoms): 790 to 1,304 s each on 16 vCPUs (AMD EPYC, Intel Xeon)."]}